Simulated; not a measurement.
{"property": "how strain changes a point defect's energies", "host": "C54 TiSi2", "formula": "TiSi2", "defect": "Cd on a site of Ti", "symbol": "Cd_Ti", "method": "Plane-wave PAW DFT, in a supercell of 96 sites with 4×4×4 k-points, Methfessel–Paxton smearing of 0.2 eV and the defect's own symmetry, at 0 K and without vibrations, dispersion or spin–orbit coupling. It started on that site and was rattled and relaxed, and no other site was searched. PBEsol relaxed the atoms to 0.005 eV/Å without strain, and to 0.01 at each strain of the series. r²SCAN and RPBE each moved the atoms again, without strain. Each method has its own lattice and elastic constants, and its cutoff's middle is 390 eV in PBEsol, 450 eV in r²SCAN and 390 eV in RPBE. Each relaxed cell was searched for lower electronic states of that symmetry. A strained one starts from the unstrained structure and magnetic order, so another form may come lower under strain. Dipoles come from the stress less the perfect supercell's, averaged over the defect's own symmetry.", "known_error": "On about 4×4×4 k-points the main method (PBEsol, or RPBE in Fe, Co and Ni) missed 63 measured volumes of solutes and vacancies in elemental metals by just over 25% of their mean size on average, with every clear sign right, which narrowly fails a mark that was set beforehand. It was worst in iron and for both vacancies that were checked, whose contractions came out about twice the measured ones. No compound was checked. The series' departures from straight lines depend on the k-mesh, and are unsure.", "definitions": "Strain and stress are positive in tension. The conventional cell's a lies along x and its b in the plane of x and y, and tensors are listed as xx, yy, zz, yz, xz and xy. The elastic dipole is minus the formation energy's slope in the strain, with the atoms' chemical potentials fixed. The relaxation volume is that energy's slope in the pressure, where 1 Å³ is 6.24 meV/GPa. It's the crystal's change of volume at a fixed number of sites. An atom's listed neighbours are only its nearest, and may leave out bonds that are over about a tenth longer. Under biaxial strain the crystal is a film on the named plane with a free face, and under uniaxial stress a bar along the named direction with free sides, both by linear elasticity.", "notes": ["In this host the slopes under biaxial strain or uniaxial stress may depend on the k-mesh. In three of eight repeats on a finer k-mesh in non-cubic metals, a single defect's slope under biaxial strain or uniaxial stress moved by 12 to 17%, while its volume held."], "host_crystal": {"space_group": "Fddd", "a_b_c_Å": {"PBEsol": [4.761, 8.179, 8.499], "r²SCAN": [4.779, 8.228, 8.52], "RPBE": [4.836, 8.321, 8.611]}, "volume_per_atom_Å3": {"PBEsol": 13.79, "r²SCAN": 13.96, "RPBE": 14.44}, "bulk_modulus_GPa": {"PBEsol": 151, "r²SCAN": 147, "RPBE": 133}, "elastic_constants_in_PBEsol_GPa": {"C11": 336, "C12": 31, "C13": 87, "C22": 338, "C23": 27, "C33": 428, "C44": 76, "C55": 111, "C66": 124}}, "structure_in_PBEsol": {"point_group_within_0.04_Å": "222", "in_words": "One Cd has 4 Si at 2.67 Å and 6 Si at 2.89 to 2.93 Å, and lies on a site of Ti, which in the perfect crystal has 10 neighbours at a mean 2.66 Å.", "nearest_atoms_Å": ["Cd 0.00 0.00 0.00", "Si -1.24 0.82 -2.22", "Si 1.24 0.82 2.22", "Si -1.24 -0.82 2.22", "Si 1.24 -0.82 -2.22", "Si -2.50 -1.44 -0.04", "Si -2.50 1.44 0.04", "Si 2.50 -1.44 0.04", "Si 2.50 1.44 -0.04", "Si 0.00 -2.93 0.00", "Si 0.00 2.93 0.00"]}, "Bader_charges_and_volumes_in_PBEsol": "Cd +0.00 e and 16.7 Å³; the perfect host's Si -0.54 e and 15.6 Å³; the perfect host's Ti +1.08 e and 10.2 Å³", "elastic_dipole_eV": {"PBEsol": [4.2, 7.9, 10.8, 0.0, 0.0, 0.0], "r²SCAN": [4.5, 9.6, 11.1, 0.0, 0.0, 0.0], "RPBE": [4.8, 9.0, 10.8, 0.0, 0.0, 0.0]}, "relaxation_volume_Å3": {"PBEsol": 7.8, "r²SCAN": 9.0, "RPBE": 9.6}, "slopes_of_the_formation_energy": {"meV_per_%_of_biaxial_strain": {"(0 0 1)": {"PBEsol": -92, "r²SCAN": -113, "RPBE": -109}}, "meV_per_%_of_strain_under_uniaxial_stress": {"[1 0 0]": {"PBEsol": -15, "r²SCAN": -18, "RPBE": -20}}}, "agreement_of_the_methods": "Each of the defect's volumes and slopes has 3 methods. Of the 3 that aren't close to zero, they agree on every sign, and their range is a median 19% of the largest size.", "series_in_PBEsol": {"hydrostatic_pressure": {"volume_change_%": [-1.5, 0.0, 1.5], "pressure_GPa": [2.35, 0.0, -2.19], "defect": {"change_in_formation_energy_meV": [110, 0, -111], "mean_distance_from_Cd_to_its_10_nearest_Si_Å": [2.794, 2.812, 2.829]}}, "biaxial_strain_on_(0 0 1)": {"strain_%": [-2.0, -1.0, 0.0, 1.0, 2.0], "stress_GPa": [-7.89, -3.73, 0.0, 3.33, 6.28], "volume_change_per_unit_strain": 1.73, "defect": {"change_in_formation_energy_meV": [132, 79, 0, -104, -228], "mean_distance_from_Cd_to_its_10_nearest_Si_Å": [2.765, 2.787, 2.812, 2.836, 2.862]}}, "uniaxial_stress_along_[1 0 0]": {"strain_%": [-1.0, 0.0, 1.0], "stress_GPa": [-3.27, 0.0, 3.06], "volume_change_per_unit_strain": 0.73, "defect": {"change_in_formation_energy_meV": [10, 0, -19], "mean_distance_from_Cd_to_its_10_nearest_Si_Å": [2.801, 2.812, 2.822]}}}, "run_times": ["PBEsol relaxation, in the DFT code (96 atoms): 13 s on 32 vCPUs (AMD EPYC).", "PBEsol relaxation and search for lower states of the perfect supercell, in the DFT code (96 atoms): 91 s on 32 vCPUs (AMD EPYC).", "PBEsol relaxation and search for lower states, in the DFT code (96 atoms): 352 s on 32 vCPUs (Intel Xeon).", "PBEsol relaxations and searches for lower states under strain of the perfect supercell, in the DFT code, 3 runs (96 atoms): 197 to 378 s each on 32 vCPUs (AMD EPYC).", "PBEsol relaxations and searches for lower states under strain, in the DFT code, 3 runs (96 atoms): 277 to 572 s each on 32 vCPUs (AMD EPYC).", "r²SCAN relaxation and search for lower states of the perfect supercell, in the DFT code (96 atoms): 160 s on 32 vCPUs (AMD EPYC).", "r²SCAN relaxation and search for lower states, in the DFT code (96 atoms): 506 s on 32 vCPUs (Intel Xeon).", "RPBE relaxation and search for lower states of the perfect supercell, in the DFT code (96 atoms): 89 s on 32 vCPUs (AMD EPYC).", "RPBE relaxation and search for lower states, in the DFT code (96 atoms): 227 s on 32 vCPUs (Intel Xeon)."]}